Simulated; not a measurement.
{"material": "amorphous SiO₂/largely crystalline HfO₂ with an oxide layer of 75% Sr and 25% Ba", "family": "dipole layers between amorphous silica and largely crystalline hafnia", "design": {"dopant": "Ba", "codopant": "Sr", "share": 75}, "added_cations_1e14_per_cm2": {"Ba": 1.81, "Sr": 5.44}, "method": "Learned potentials made this structure. NEP89 quenched the two films, and PET-MAD relaxed them, and then, with every mass set to 25 u, melted the middle of the stack at 5000 K, held it at 3200 K for 4.5 ps, cooled it to 1400 K in 9 ps and then to 100 K, and relaxed it. r²SCAN at 500 eV (PAW, Γ point, dipole correction) then relaxed it for up to 12 steps, towards 0.12 eV/Å. Atoms tagged 0 stayed where the potentials put them, and those tagged 2 moved as one body. The undoped stacks' and crystalline oxides' values were calculated beforehand in the DFT code, with the same PAW files. A threshold shift is the vacuum step of a blank, which is the same stack with a layer of HfO₂, less this stack's.", "check_against_measurements": "This method missed its check: for six elements, differences between mean shifts were 0.32 V off, where 0.25 was allowed and predicting no change gives 0.44. That supports a large change's direction, and not its size. The other quantities are unchecked. No measured shift was compared for Ba. Measured with Sr alone, in other stacks: the most negative of five caps of unknown dose (Kirsch et al., Applied Physics Letters, 2008), whose shifts were 0.25 to 0.6 V in size (Sivasubramani et al., VLSI Symposium 2007).", "limits": "There is no silicon channel, gate metal or fixed charge, and the layer was put at the interface by hand. The potentials have no explicit long-range electrostatics. PET-MAD's energies favour large dipoles more than r²SCAN's do, so it probably exaggerates differences between layers. The slab's free faces can set its gap. The melt's height is fixed by an assumed volume for each oxide, which the added thickness mostly repeats.", "note": "This is one small glass. Its step scatters from glass to glass by 0.6 to 1.2 V, depending on the layer, so only the mean of many is a prediction. A state's shares are as the DFT code divides it among the atoms, and another division would give other shares.", "zero_of_the_shifts": "The blank only adds HfO₂ to HfO₂, which should shift nothing, yet its vacuum step lies 0.26 ± 0.05 V from that of the stack with no layer, for an unknown cause. So the zero of these shifts is unsure by about that much, and those from the blank were mostly more negative than the measured ones.", "threshold_shift_of_all_cells_V": {"mean": -1.08, "standard_error": 0.088, "cells": 127, "mean_from_the_stack_with_no_layer": -0.823}, "r2SCAN": {"vacuum_step_hafnia_less_silica_eV": 0.968, "slab_gap_eV": 2.936, "highest_filled_state_shares": {"O": 0.95, "Si": 0.0, "Hf": 0.05, "Sr": 0.0, "Ba": 0.0}, "lowest_empty_state_shares": {"O": 0.68, "Si": 0.26, "Hf": 0.0, "Sr": 0.02, "Ba": 0.04}, "threshold_shift_V": -2.793, "largest_force_left_eV_per_angstrom": 0.108, "dopants": {"Ba": {"effective_coordination_number": 4.76, "oxygen_bond_angstrom": 2.661, "share_of_its_oxygens_on_Si": 0.8, "share_of_its_oxygens_on_Hf": 0.2}, "Sr": {"effective_coordination_number": 5.6, "oxygen_bond_angstrom": 2.6, "share_of_its_oxygens_on_Si": 0.22, "share_of_its_oxygens_on_Hf": 0.78}}, "Si_O_Si_bridges": 44, "oxygens_on_one_Si": 8, "O_O_bonds": 0}, "structure_from_the_learned_potentials": {"cell_angstrom": [10.5, 10.5, 29.0], "elements": "O Si O O O O O O Si Si O O O Si O O O Si O O Si O O O Si Si O Si Si Si Si O O O O O O Si Si O Si O Si O O O O O Si Si O O O Si O O O Si O O Si O Si O O Si Si O O O O O Hf O O O Hf O O O O O O O O O Hf O Hf O O O O O O O Hf O O O O O Hf O Hf O O O Hf O Hf Hf Hf O O O Hf O Hf Hf O O O Hf Hf O Hf O Hf O O Hf O O O Hf O Hf Hf Hf O Hf O O O Sr Sr O Sr O Ba Ba Sr O Sr O Sr O O O", "tags": "1100001100011111010100011011000110001000100101011100010010010101011010002121112222112222121221221112211112122222121211112112212221221111121221111111111111111111", "positions_angstrom": [[3.569, 2.436, 12.172], [0.655, 1.409, 9.21], [7.84, 9.416, 5.582], [8.157, 5.403, 7.371], [1.144, 0.239, 5.829], [3.814, 4.537, 5.569], [6.658, 8.472, 10.013], [6.868, 0.744, 9.588], [5.002, 1.686, 6.104], [2.759, 5.348, 6.532], [5.724, 2.92, 5.358], [5.243, 0.451, 12.037], [4.499, 9.936, 9.884], [4.269, 9.714, 11.507], [7.807, 7.156, 14.499], [6.69, 6.665, 12.036], [7.448, 3.324, 8.88], [7.972, 6.497, 13.035], [1.737, 1.59, 7.951], [2.904, 9.775, 12.322], [8.158, 5.497, 5.744], [0.932, 2.723, 5.631], [3.029, 6.828, 5.95], [9.13, 5.01, 9.763], [0.03, 7.94, 11.612], [9.995, 9.21, 8.634], [10.011, 8.548, 10.137], [1.942, 2.121, 11.84], [6.322, 9.556, 6.148], [4.019, 7.942, 6.566], [8.679, 4.283, 8.422], [5.248, 6.018, 9.969], [9.26, 7.112, 12.28], [1.177, 5.092, 6.431], [6.14, 9.698, 7.766], [0.122, 8.522, 5.586], [1.326, 1.19, 13.052], [4.744, 5.787, 8.428], [5.435, 4.437, 5.813], [9.903, 0.354, 8.684], [7.014, 3.554, 13.735], [5.652, 0.36, 5.488], [0.051, 3.935, 6.209], [6.266, 2.919, 12.367], [9.838, 3.474, 7.603], [5.174, 2.557, 10.125], [8.956, 8.503, 7.622], [1.762, 1.188, 10.473], [1.588, 10.075, 13.264], [6.287, 2.176, 8.992], [4.578, 7.365, 8.003], [5.369, 8.294, 5.734], [9.338, 4.465, 5.255], [5.861, 7.324, 10.849], [8.583, 6.984, 5.344], [2.973, 9.179, 6.475], [10.35, 2.617, 9.802], [1.333, 9.26, 6.432], [5.412, 1.902, 7.65], [1.295, 3.584, 11.909], [9.041, 8.372, 6.0], [4.684, 8.123, 11.665], [1.845, 1.586, 6.331], [0.363, 9.208, 12.623], [5.596, 4.886, 7.375], [5.079, 2.057, 11.68], [6.048, 9.842, 9.333], [3.397, 1.702, 5.922], [1.269, 6.942, 11.486], [3.217, 5.222, 8.115], [0.969, 8.95, 7.989], [6.674, 5.241, 5.114], [6.42, 7.726, 23.459], [5.108, 10.421, 15.408], [10.376, 5.988, 23.833], [3.894, 2.602, 20.184], [10.149, 7.77, 19.718], [1.317, 1.889, 19.431], [2.318, 9.484, 23.88], [5.123, 9.475, 23.829], [2.637, 4.228, 22.056], [10.417, 4.239, 21.869], [7.846, 0.569, 18.818], [9.39, 2.474, 20.253], [2.319, 5.978, 23.874], [7.893, 0.729, 22.068], [6.419, 0.727, 23.456], [7.565, 9.48, 23.886], [0.434, 3.608, 19.888], [10.424, 0.73, 21.873], [8.027, 5.332, 16.69], [10.369, 2.491, 23.823], [2.642, 0.729, 22.065], [3.32, 5.86, 17.735], [5.174, 7.72, 21.871], [7.895, 7.733, 22.075], [3.801, 9.196, 16.191], [5.063, 0.71, 18.553], [1.335, 6.843, 19.477], [5.166, 4.225, 21.863], [2.313, 2.483, 23.875], [2.706, 0.292, 17.311], [6.544, 2.018, 18.36], [9.001, 9.398, 20.304], [2.262, 6.23, 16.133], [10.425, 7.745, 21.88], [4.988, 3.523, 17.828], [7.889, 4.235, 22.063], [3.757, 5.978, 22.346], [7.56, 2.48, 23.874], [9.007, 5.983, 22.359], [1.169, 4.232, 23.453], [5.029, 4.424, 19.625], [5.172, 0.722, 21.868], [3.506, 9.435, 20.071], [5.122, 5.971, 23.825], [0.761, 9.888, 16.807], [2.03, 8.173, 17.116], [3.144, 7.459, 19.011], [9.138, 7.031, 16.106], [5.118, 2.478, 23.822], [0.497, 9.515, 18.801], [4.696, 8.331, 17.732], [1.175, 7.733, 23.463], [1.17, 0.732, 23.458], [7.021, 3.645, 19.478], [3.758, 9.479, 22.351], [7.565, 5.976, 23.884], [9.002, 2.484, 22.349], [6.231, 6.0, 18.893], [10.375, 9.491, 23.844], [3.753, 2.479, 22.345], [10.157, 1.007, 17.296], [9.158, 6.016, 20.3], [2.887, 4.62, 15.169], [9.768, 0.621, 19.353], [0.264, 6.068, 15.714], [6.415, 4.228, 23.451], [3.212, 0.813, 19.293], [9.011, 9.484, 22.363], [2.643, 7.731, 22.068], [8.093, 5.31, 18.736], [7.175, 2.123, 16.565], [3.865, 5.993, 20.252], [9.623, 9.0, 15.966], [9.403, 3.232, 16.195], [4.27, 2.392, 15.806], [9.991, 4.241, 18.341], [7.541, 0.163, 15.34], [5.82, 4.041, 14.656], [3.313, 5.522, 12.936], [1.057, 5.079, 9.773], [5.519, 5.76, 16.452], [8.939, 7.296, 18.118], [6.264, 9.174, 19.6], [1.846, 9.844, 14.85], [9.165, 3.217, 11.634], [3.642, 7.358, 15.134], [7.99, 4.846, 13.188], [8.167, 2.467, 14.05]]}, "structure_after_r2SCAN": {"cell_angstrom": [10.5, 10.5, 29.0], "elements": "O Si O O O O O O Si Si O O O Si O O O Si O O Si O O O Si Si O Si Si Si Si O O O O O O Si Si O Si O Si O O O O O Si Si O O O Si O O O Si O O Si O Si O O Si Si O O O O O Hf O O O Hf O O O O O O O O O Hf O Hf O O O O O O O Hf O O O O O Hf O Hf O O O Hf O Hf Hf Hf O O O Hf O Hf Hf O O O Hf Hf O Hf O Hf O O Hf O O O Hf O Hf Hf Hf O Hf O O O Sr Sr O Sr O Ba Ba Sr O Sr O Sr O O O", "tags": "1100001100011111010100011011000110001000100101011100010010010101011010002121112222112222121221221112211112122222121211112112212221221111121221111111111111111111", "positions_angstrom": [[3.55, 2.392, 12.158], [0.642, 1.418, 9.208], [7.84, 9.416, 5.582], [8.157, 5.403, 7.371], [1.144, 0.239, 5.829], [3.814, 4.537, 5.569], [6.613, 8.492, 9.999], [6.849, 0.749, 9.583], [5.002, 1.686, 6.104], [2.759, 5.348, 6.532], [5.724, 2.92, 5.358], [5.195, 0.417, 11.961], [4.44, 9.945, 9.81], [4.184, 9.72, 11.434], [7.634, 7.166, 14.386], [6.618, 6.68, 11.974], [7.448, 3.324, 8.88], [7.897, 6.503, 12.958], [1.737, 1.59, 7.951], [2.809, 9.806, 12.225], [8.158, 5.497, 5.744], [0.932, 2.723, 5.631], [3.029, 6.828, 5.95], [9.146, 5.019, 9.746], [-0.033, 7.938, 11.578], [9.995, 9.21, 8.634], [9.961, 8.522, 10.098], [1.936, 2.137, 11.798], [6.322, 9.556, 6.148], [4.019, 7.942, 6.566], [8.679, 4.283, 8.422], [5.216, 6.01, 9.96], [9.199, 7.116, 12.227], [1.177, 5.092, 6.431], [6.14, 9.698, 7.766], [0.122, 8.522, 5.586], [1.225, 1.22, 12.961], [4.744, 5.787, 8.428], [5.435, 4.437, 5.813], [9.903, 0.354, 8.684], [6.916, 3.604, 13.645], [5.652, 0.36, 5.488], [0.051, 3.935, 6.209], [6.264, 2.857, 12.286], [9.838, 3.474, 7.603], [5.125, 2.551, 10.086], [8.956, 8.503, 7.622], [1.776, 1.206, 10.429], [1.488, 10.101, 13.164], [6.281, 2.184, 8.997], [4.578, 7.365, 8.003], [5.369, 8.294, 5.734], [9.338, 4.465, 5.255], [5.797, 7.349, 10.812], [8.583, 6.984, 5.344], [2.973, 9.179, 6.475], [10.315, 2.61, 9.802], [1.333, 9.26, 6.432], [5.412, 1.902, 7.65], [1.32, 3.61, 11.85], [9.041, 8.372, 6.0], [4.59, 8.13, 11.587], [1.845, 1.586, 6.331], [0.261, 9.256, 12.517], [5.596, 4.886, 7.375], [5.052, 2.028, 11.639], [6.009, 9.861, 9.329], [3.397, 1.702, 5.922], [1.223, 6.966, 11.463], [3.217, 5.222, 8.115], [0.969, 8.95, 7.989], [6.674, 5.241, 5.114], [5.961, 7.808, 23.282], [4.92, 10.423, 15.365], [9.917, 6.069, 23.655], [3.404, 2.713, 20.002], [9.735, 7.845, 19.571], [0.871, 1.871, 19.218], [1.859, 9.565, 23.703], [4.664, 9.557, 23.652], [2.178, 4.31, 21.879], [9.958, 4.321, 21.692], [7.482, 0.569, 18.397], [8.954, 2.495, 20.045], [1.86, 6.06, 23.696], [7.433, 0.811, 21.891], [5.959, 0.808, 23.279], [7.105, 9.562, 23.708], [0.05, 3.598, 19.778], [9.964, 0.812, 21.695], [7.71, 5.36, 16.555], [9.91, 2.572, 23.646], [2.183, 0.81, 21.887], [2.988, 5.89, 17.596], [4.714, 7.802, 21.694], [7.436, 7.815, 21.898], [3.555, 9.242, 16.065], [4.713, 0.789, 18.496], [0.916, 6.936, 19.279], [4.707, 4.307, 21.686], [1.853, 2.564, 23.697], [2.412, 0.33, 17.158], [6.171, 2.11, 18.212], [8.574, 9.503, 20.102], [1.996, 6.255, 15.98], [9.966, 7.826, 21.703], [4.601, 3.553, 17.667], [7.43, 4.316, 21.886], [3.298, 6.059, 22.169], [7.101, 2.562, 23.697], [8.548, 6.065, 22.182], [0.71, 4.314, 23.275], [4.589, 4.492, 19.453], [4.713, 0.804, 21.691], [3.068, 9.492, 19.902], [4.663, 6.053, 23.647], [0.506, 9.922, 16.664], [1.731, 8.189, 16.952], [2.746, 7.534, 18.865], [8.895, 7.012, 16.006], [4.658, 2.56, 23.644], [0.121, 9.569, 18.617], [4.363, 8.368, 17.642], [0.716, 7.815, 23.285], [0.71, 0.814, 23.28], [6.617, 3.711, 19.34], [3.299, 9.561, 22.174], [7.106, 6.058, 23.706], [8.543, 2.565, 22.172], [5.831, 6.052, 18.722], [9.915, 9.573, 23.666], [3.294, 2.561, 22.168], [9.79, 1.018, 17.019], [8.693, 6.138, 20.142], [2.723, 4.664, 15.038], [9.374, 0.663, 19.125], [-0.013, 5.964, 15.646], [5.956, 4.309, 23.274], [2.831, 0.876, 19.142], [8.552, 9.565, 22.186], [2.184, 7.813, 21.89], [7.69, 5.372, 18.599], [6.748, 2.318, 16.405], [3.434, 6.058, 20.084], [9.456, 8.953, 15.795], [9.194, 3.352, 16.114], [4.115, 2.426, 15.602], [9.651, 4.338, 18.272], [7.448, 0.181, 15.694], [5.635, 4.186, 14.391], [3.402, 5.575, 12.927], [1.071, 5.114, 9.791], [5.217, 5.807, 16.317], [8.537, 7.371, 17.959], [5.871, 9.226, 19.504], [1.713, 9.859, 14.732], [9.253, 3.2, 11.752], [3.415, 7.389, 15.0], [7.931, 4.86, 13.072], [8.086, 2.568, 14.036]]}, "run_times": ["melt and quench of 2 cells with the learned potential PET-MAD, 64 runs (160 atoms): 2,636 to 7,212 s each on 4 vCPUs (AMD EPYC, Intel Xeon).", "r²SCAN relaxation, 127 runs (160 atoms): 93 to 1,221 s each on 16 vCPUs (AMD EPYC, Intel Xeon).", "HSE06 single point, 4 runs (160 atoms): 686 to 1,504 s each on 16 vCPUs (AMD EPYC, Intel Xeon)."]}